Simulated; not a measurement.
{"formula": "Sr3SiO5", "space_group": "P4/ncc", "property": "dielectric response", "method": {"name": "r²SCAN perturbation theory, at 0 K", "program": "dft", "known_error": "In our tests against measurements, in r²SCAN, electronic permittivities of main-group and closed-shell compounds were typically 4% too high (65 crystals), and static ones under 20 were 4% off (85, mostly measured at room temperature)."}, "notes": ["The indices and the reflectance, at normal incidence, hold well below the gap and above the vibrations, and the polarisability is by Clausius and Mossotti's relation. A single permittivity is a mean over directions, and the single index and the reflectance follow from the mean electronic permittivity. The principal indices are listed lowest first, and the birefringence is their spread.", "Tensors have x along a and y in the plane of a and b, and a Born tensor is that of the atom at its site's listed position, with a row for each direction of the field. An element's sites are numbered in the structure's order.", "The listed frequencies are harmonic, at Γ and transverse, with each degenerate set given once. Stability away from Γ wasn't calculated.", "The remaining notes are on the crystal's structure and ground state.", "The gap in r²SCAN is typically 20 to 30% too narrow, by our tests."], "caution": "The crystal's structure or ground state is in some doubt; see the notes after the results.", "values": {"static_permittivity": 13.0, "electronic_permittivity": 3.21, "ionic_permittivity": 9.79, "refractive_index": 1.79, "principal_refractive_indices": [1.789, 1.789, 1.795], "birefringence": 0.006, "reflectance_below_the_gap": 0.08, "electronic_polarisability_Å3_per_formula_unit": 13.2, "static_permittivity_tensor": [[13.4, 0, 0], [0, 13.4, 0], [0, 0, 12.2]], "electronic_permittivity_tensor": [[3.2, 0, 0], [0, 3.2, 0], [0, 0, 3.22]], "born_charges_e": [{"site": "Sr1", "mean": 2.47, "tensor": [[2.43, 0.01, 0], [-0.01, 2.43, 0], [0, 0, 2.57]]}, {"site": "Sr2", "mean": 2.48, "tensor": [[2.52, 0.06, -0.04], [0.06, 2.52, -0.04], [-0.03, -0.03, 2.4]]}, {"site": "Si", "mean": 2.88, "tensor": [[2.74, -0.03, 0], [0.03, 2.74, 0], [0, 0, 3.17]]}, {"site": "O1", "mean": -2.35, "tensor": [[-2.37, -0.11, 0], [0.11, -2.37, 0], [0, 0, -2.3]]}, {"site": "O2", "mean": -1.99, "tensor": [[-2.1, -0.21, -0.37], [-0.2, -1.82, -0.25], [-0.36, -0.26, -2.06]]}], "infrared_active_frequencies_cm-1": [60, 84, 132, 155, 158, 165, 174, 185, 189, 192, 218, 273, 298, 352, 380, 488, 503, 517, 886, 900, 927], "permittivity_that_each_adds": [0.02, 0.0, 0.84, 0.75, 0.55, 1.63, 0.05, 0.6, 0.37, 2.2, 0.9, 0.54, 0.72, 0.06, 0.0, 0.02, 0.09, 0.05, 0.04, 0.19, 0.14], "other_optical_frequencies_cm-1": [58, 83, 90, 94, 96, 96, 99, 102, 124, 130, 135, 139, 148, 153, 158, 173, 174, 179, 180, 183, 189, 196, 211, 216, 220, 230, 240, 241, 242, 292, 294, 314, 347, 348, 349, 362, 373, 385, 403, 428, 445, 503, 504, 514, 530, 538, 844, 846, 848, 853, 899, 919, 923, 928, 993], "highest_polar_longitudinal_frequency_cm-1": 993}, "measured": ["Measured: refractive index 1.785 (at 589 nm, least principal value).", "Measured: refractive index 1.795 (at 589 nm, greatest principal value)."], "structure": {"origin_choice": 2, "cell": {"a": 6.956, "c": 10.788}, "sites": [["Sr", "4c", 0.25, 0.25, 0.0088], ["Sr", "8f", 0.0614, 0.9386, 0.25], ["Si", "4b", 0.75, 0.25, 0], ["O", "4c", 0.25, 0.25, 0.2798], ["O", "16g", 0.0911, 0.6521, 0.4079]], "relaxed_in": "r²SCAN", "starting_structure": "a measured one from the Crystallography Open Database"}, "ground_state": {"method": "r²SCAN", "program": "dft", "energy_above_hull_meV_per_atom": 6, "magnetic_order": "none"}, "notes_on_the_results": {"notes": ["Of the 9.79 that the ions add to the mean permittivity, 2.20 comes from the vibration at 192 cm⁻¹ (kinetic energy 56% Sr and 37% O), 1.63 from that at 165 cm⁻¹ (67% Sr and 25% O) and 0.90 from that at 218 cm⁻¹ (57% Sr and 36% O). The lowest vibration that adds 0.1 or more is at 132 cm⁻¹ (90% Sr), and adds 0.84. The polar vibrations' mean frequency, weighted by what each adds and taken over inverse squares, is 184 cm⁻¹.", "The lowest optical vibration's kinetic energy is 77% Sr and 21% O, and the highest one's 54% O and 45% Si.", "The structure's symmetry forbids piezoelectricity.", "The remaining notes are on the crystal's structure and ground state.", "Learned potentials relaxed some other structures of this formula and put them higher, and DFT didn't calculate them, so one may still be lower."]}, "run_times": {"this_property": ["r²SCAN DFPT Γ-point phonons, permittivity and Born charges with their ground state (36 atoms, 36 k-points): 8.3 min on 16 vCPUs (AMD EPYC)."]}}